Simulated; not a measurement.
{"formula": "BaYBSe4", "space_group": "P2_1/m", "property": "effective masses", "method": {"name": "r²SCAN+rVV10 without spin–orbit coupling or phonons, as the bare bands' conductivity masses, averaged over each edge's carriers at 300 K", "program": "The DFT code and BoltzTraP2 26.3.1", "known_error": "In our tests against HSE06 with spin–orbit coupling, r²SCAN's mean masses were 8% off for the electrons of 12 semiconductors and 13% off for the holes of nine, which were mostly too light."}, "notes": ["A carrier's mass is the harmonic mean over directions.", "The distance to the next band is the least at one k-point, among the states within 0.1 eV of the edge.", "Coordinates of k are in the reciprocal axes of the conventional cell.", "The remaining notes are on the crystal's structure and ground state.", "The gap in r²SCAN+rVV10 is typically 20 to 30% too narrow, by our tests."], "values": {"electron_mass_mₑ": 0.75, "electron_masses_by_direction_mₑ": {"along b": 0.54, "at 9° from [10−1]": 0.63, "at 21° from the normal to the bc plane": 1.7}, "electron_density_of_states_mass_mₑ": 0.98, "effective_density_of_conduction_states_at_300_K_per_cm3": 2.4e+19, "conduction_bottom_at": "zone-boundary point k = (0.5, 0, 0)", "distance_to_the_next_conduction_band_eV": 0.72, "hole_mass_mₑ": 0.65, "hole_masses_by_direction_mₑ": {"along b": 0.27, "at 2° from [101]": 1.9, "at 19° from [10−1]": 2.8}, "hole_density_of_states_mass_mₑ": 1.0, "effective_density_of_valence_states_at_300_K_per_cm3": 2.5e+19, "valence_top_at": "Γ", "distance_to_the_next_valence_band_eV": 0.42}, "structure": {"cell": {"a": 6.417, "b": 6.679, "c": 8.591, "beta": 108.42}, "sites": [["Ba", "2e", 0.2257, 0.25, 0.4299], ["Y", "2e", 0.2665, 0.25, 0.9454], ["B", "2e", 0.7088, 0.25, 0.8159], ["Se", "2e", 0.8938, 0.25, 0.6529], ["Se", "2e", 0.8988, 0.25, 0.061], ["Se", "4f", 0.4964, 0.5043, 0.2262]], "relaxed_in": "r²SCAN+rVV10", "starting_structure": "a calculated one from the Alexandria database"}, "ground_state": {"method": "r²SCAN+rVV10", "program": "dft", "energy_above_hull_meV_per_atom": 39, "magnetic_order": "none"}, "run_times": {"this_property": ["r²SCAN+rVV10 single point with band energies, 6 runs (14 atoms, 24 k-points): from 9 s (bands at 50 k-points) to 25 s (bands at 254 k-points) on 16 vCPUs (AMD EPYC), summing to 2.0 min.", "BoltzTraP2, band interpolation and Boltzmann transport (14 atoms, 2 bands, 669 irreducible k-points): 17 s on 4 vCPUs (AMD EPYC).", "Together these used 33 vCPU-minutes."]}}